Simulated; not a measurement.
{"formula": "ZrCu3Zn", "space_group": "P2_1/m", "property": "electric field gradients and quadrupole couplings", "method": {"name": "r²SCAN", "program": "dft", "known_error": "In our tests on 74 crystals, 83 quadrupole couplings of various elements lay typically 10% from the measured ones, and within 25% four times in five, though small ones can be far off."}, "notes": ["The gradients are for atoms at rest. Vzz is the tensor's principal value of largest size. A coupling is the size of eQVzz/h, for the isotope's tabulated quadrupole moment Q (Stone, IAEA, INDC(NDS)-0833, 2021). A site's number counts its element's sites in the structure's order."], "caution": "Some of these results are doubtful; see the notes after them.", "values": {"sites": {"Zr": {"Vzz_1e21_V_per_m2": 2.34, "asymmetry": 0.72, "isotope": "91Zr", "quadrupole_coupling_size_MHz": 9.95, "highest_NQR_line_MHz": 2.75}, "Cu1": {"Vzz_1e21_V_per_m2": -1.93, "asymmetry": 0.87, "Vzz_axis": "along b", "isotope": "63Cu", "quadrupole_coupling_size_MHz": 10.3, "highest_NQR_line_MHz": 5.75}, "Cu2": {"Vzz_1e21_V_per_m2": 3.16, "asymmetry": 0.24, "Vzz_axis": "at 67° to its shortest bond (to Cu)", "isotope": "63Cu", "quadrupole_coupling_size_MHz": 16.8, "highest_NQR_line_MHz": 8.48}, "Cu3": {"Vzz_1e21_V_per_m2": 3.24, "asymmetry": 0.06, "Vzz_axis": "at 67° to its shortest bond (to Cu)", "isotope": "63Cu", "quadrupole_coupling_size_MHz": 17.2, "highest_NQR_line_MHz": 8.62}, "Zn": {"Vzz_1e21_V_per_m2": 1.43, "asymmetry": 0.73, "isotope": "67Zn", "quadrupole_coupling_size_MHz": 4.22, "highest_NQR_line_MHz": 1.17}}}, "structure": {"cell": {"a": 5.488, "b": 4.112, "c": 6.662, "beta": 109.23}, "sites": [["Zr", "2e", 0.1846, 0.25, 0.1968], ["Cu", "2e", 0.1592, 0.25, 0.7835], ["Cu", "2e", 0.4883, 0.25, 0.6186], ["Cu", "2e", 0.635, 0.25, 0.0233], ["Zn", "2e", 0.8092, 0.25, 0.435]], "relaxed_in": "r²SCAN", "starting_structure": "a calculated one from the Alexandria database"}, "ground_state": {"method": "r²SCAN", "program": "dft", "energy_above_hull_meV_per_atom": 46, "magnetic_order": "none"}, "notes_on_the_results": {"notes": ["By Löwdin's projections, Cu1's d orbitals hold 9.72 electrons, and dxy + dx²−y² − (dxz + dyz)/2 − dz² is 0.00, with z along the axis of Vzz; Cu2's d orbitals hold 9.73 electrons, and dxy + dx²−y² − (dxz + dyz)/2 − dz² is +0.01, with z along the axis of Vzz; Cu3's d orbitals hold 9.73 electrons, and dxy + dx²−y² − (dxz + dyz)/2 − dz² is +0.01, with z along the axis of Vzz. These counts move charge from anions to cations, so they compare only between sites with like neighbours, and to about 0.03 electron. A positive imbalance makes Vzz more positive, but uneven p orbitals, which aren't counted, often outweigh it.", "At Zr and Zn, a coarser mesh of k-points may change the gradient by up to a quarter, or by 0.04 × 10²¹ V/m² where it is small.", "Where the asymmetry is near 1, Vzz's sign and axis say little."]}, "run_times": {"this_property": ["r²SCAN single point with electric field gradients, 2 runs (10 atoms): 39 s (1,260 k-points) and 66 s (2,808 k-points) on 16 vCPUs (AMD EPYC).", "r²SCAN single point (10 atoms, 588 k-points): 20 s on 16 vCPUs (AMD EPYC).", "Together these used 33 vCPU-minutes."]}}